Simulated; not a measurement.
{"formula": "CuAg9", "space_group": "Pmmm", "property": "optical response and colour of a metal", "method": {"name": "r²SCAN", "program": "dft", "known_error": "In our tests on 21 metals, its reflectance near 633 nm missed the measured one by 4 percentage points in the median, but by 19 to 28 in copper, TiN and AuAl₂, and in an earlier test by 38 in VN."}, "notes": ["The spectrum is that of independent particles, without local fields or spin–orbit coupling. The free electrons' damping isn't calculated, but taken as 0.1 eV. The transitions between bands are smeared by 0.1 eV, and their lifetimes, which would smooth peaks and dips, are left out.", "A reflectance is a flat surface's at normal incidence, and the colour is that of its mirror reflection in daylight. They and ε are means over polarisations. The film is free-standing and has that mean ε, and the sunlight is AM1.5G. The sphere is far smaller than the wavelength, and a value for a range is a mean over photon energy.", "r²SCAN puts the filled d bands of Ag too high, so any transitions from them begin too low, in a true metal by some tenths of an eV.", "The lowest plasmon is taken as the first energy at which ε₁ rises through zero with an ε₂ under 2, or under 5 if that zero is sharp. The strongest peak of energy loss can lie far higher."], "values": {"unscreened_plasma_energy_of_free_electrons_eV": 8.93, "least_unscreened_plasma_energy_over_polarisations_eV": 8.83, "polarisation_of_plasmon_and_onset": "none, as they are those of the mean ε", "lowest_plasmon_eV": 7.19, "interband_onset_eV": null, "reflectance_percent": {"450 nm": 77, "550 nm": 93, "633 nm": 96, "650 nm": 96}, "permittivity_at_633_nm": {"ε1": -16, "ε2": 1.4}, "interband_ε2": {"0.5 eV": 5.0, "0.75 eV": 1.3, "1 eV": 0.51, "1.25 eV": 0.25, "1.5 eV": 0.16, "2 eV": 0.39, "3 eV": 1.5, "5 eV": 4.1}, "plasmonic_quality_−ε1/ε2_at_633_nm": 12, "colour_CIELAB": {"L*": 97, "a*": -1, "b*": 11, "C*": 11}, "sunlight_absorbed_by_an_opaque_piece_percent": 9, "daylight_through_a_10_nm_film_percent": 59, "width_of_hyperbolic_range_eV": 0.0, "absorption_of_a_small_sphere_in_water_um2_per_um3": {"400 to 700 nm": 51, "700 to 1350 nm": 0.39}, "mean_interband_ε2_from_800_to_2500_nm": 0.97}, "structure": {"cell": {"a": 2.885, "b": 4.023, "c": 14.42}, "sites": [["Cu", "1a", 0, 0, 0], ["Ag", "1h", 0.5, 0.5, 0.5], ["Ag", "2q", 0, 0, 0.1928], ["Ag", "2q", 0, 0, 0.3978], ["Ag", "2t", 0.5, 0.5, 0.0935], ["Ag", "2t", 0.5, 0.5, 0.2961]], "relaxed_in": "r²SCAN", "starting_structure": "a calculated one from the Open Quantum Materials Database"}, "ground_state": {"method": "r²SCAN", "program": "dft", "energy_above_hull_meV_per_atom": 40, "magnetic_order": "none"}, "notes_on_the_results": {"notes": ["The free electrons' plasma energy is 8.93 eV (8.9 along a, 9.1 along b and 8.8 along c). The mean ε₁ first rises through zero at 3.38 eV, but with an ε₂ of 2.7 that is too damped to count as a plasmon. With such a loss a zero counts only if its width is under a fifth of its energy, and this one's width is 0.91 eV. The lowest zero that is sharp, or has little loss, is the plasmon at 7.19 eV. By axis, the lowest plasmons are: 7.18 eV (a zero at 3.32 eV is too damped) along a, 7.20 eV (a zero at 3.35 eV is too damped) along b and 3.43 eV along c.", "Up to 8 eV, the mean ε₂ of the transitions between bands has a local peak of 5.5 at 4.0 eV. It is already over 1 at 0.3 eV, the lowest energy that is looked at, so no onset is given. But it falls under 1 higher up. Counting only energies below 5 eV, it stays there longest from 0.81 eV, and that stretch ends at 2.36 eV. A clear window, in which it stays under 1 just above the plasmon, is looked for only where the plasmon lies under 5 eV.", "Between 0.5 and 5 eV, a small sphere of it in water absorbs with its most prominent peak at 2.99 eV, where its cross-section for each volume is 178 μm² per μm³ and ε is −3.3 + 1.7i for the polarisation that absorbs most. The sphere's plasmon needs ε₁ near −3.5 and a small ε₂.", "From 3.60 eV to 3.93 eV, ε₁ is negative for one polarisation and positive for another, and that is the widest of several such stretches. But to count as hyperbolic it has to be larger in size than ε₂ in both, and no such range is 0.05 eV wide. Within that stretch it comes nearest at 3.89 eV, where ε is −0.21 + 5.2i along a, −0.09 + 5.6i along b and 0.30 + 5.9i along c.", "The remaining notes are on the crystal's structure and ground state.", "Another structure of this formula, one from OQMD in space group P4/mmm, lies 10 meV per atom below the crystal."]}, "run_times": {"this_property": ["r²SCAN single point with independent-particle optics (10 atoms, 352 k-points, 176-point k-mesh for the optics, 151 bands, k·p interpolation between the k-points): 9.1 min on 4 vCPUs (Intel Xeon)."]}}